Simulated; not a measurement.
{"what": "The passage of one H atom through graphene with a divacancy whose 4 rim atoms are replaced by N and O in turn.", "series": ["Non-metal atoms through graphene with a divacancy whose 4 rim atoms are replaced by N and O in turn (the atom changes)", "H atoms through openings in graphene (the opening changes)"], "method": "Plane-wave PAW DFT in VASP 6.6.1, with Gaussian smearing of 0.05 eV, and a correction of the energy for the cell's dipole. Structures, and every value that names no other method, are from r²SCAN+rVV10 on a shifted 2×2 k-mesh, at its own lattice constant. Structures, paths and vibrations are on quicker settings (450 eV, coarser grids and softer datasets), and the values under energies are single points at 500 eV. At each minimum and top the next lower total moment was tried too. So was the next higher, if the free guest and the empty sheet have that much, if moments were opposed, or if the gap for turning a spin was under 1.2 eV. Where a low-lying state had two or more unpaired electrons on separate atoms, one start with those opposed was tried as well. The values of HSE06+D3(BJ), rev-vdW-DF2, RPBE+D3(0) are single points at those structures, from r²SCAN+rVV10's lowest spin state and any of another total within 0.4 eV, and not their own minima or saddles. D3 is added by the library dftd3, with no three-body term. Each value under energies includes the change that r²SCAN+rVV10 gave on a shifted 4×4 k-mesh. The periodic cell is neutral, with one guest, and the sheet free-standing, with no substrate or field. Spin is collinear, with no spin–orbit coupling. Energies are static, with no zero-point or thermal terms, except where they say so.", "search": "The learned potential PET-MAD-S 1.6 proposed the structures: it dropped the atom on up to ten spots of each face (or of one, where they're alike) and put it at 16 random places in the sheet, all within 2.5 Å of the defect's middle. The minima and tops given here were then relaxed in r²SCAN+rVV10, with every atom free and the cell fixed, by our own optimiser. A hop's images were roughly relaxed across it, each with a spring to its proposed place, and its saddle was then converged with no spring. A saddle's order was tested only in the guest's own vibrations. The atom was also dropped into the widest channel in r²SCAN+rVV10 itself, and straight over the potential's best landing if that lay within the sheet and no other drop had reached it. The path is the lowest over all those hops, which may be joined through copies by symmetry. Hops that looked far lower than the highest weren't climbed. No path was tried on which the atom stays behind in place of one of the sheet's, or carries one away, so a lower route may exist.", "lab_check": "This kind missed its only measured barrier: r²SCAN+rVV10 gives 4.2 eV for H through flat graphene, four times the 1.0 eV that one lab infers for it (Sun et al., arXiv:1912.09220), perhaps of another process. H's binding to graphene is within 3% of a value inferred from its lifetime on graphite, and Si's bond in graphene's vacancy within 4% of its imaged length. Six of seven observed sites or moments are right. The exception is H on h-BN, which is seen on B in a thin film, and here rests unbonded. Nothing is checked for the chalcogenides, or for a barrier at a defect.", "known_errors": "The search can miss a lower path or minimum. Two random cases that were searched again, harder and from another seed, gave the same within 1 meV, which is too few to say how often. The cell's size is still untested for atoms. The other functionals are at the main one's lattice constant, so part of their spread is strain. In graphene and h-BN, RPBE gains about 0.8 eV for each Å by which the sheet's bonds lengthen in all, which can be most of a low barrier, and rev-vdW-DF2 a third of that. ", "definitions": "A minimum counts if the guest has pulled none of the sheet's atoms from its place and lies within 3.3 Å of the defect's axis, or else only where no other was found. A landing is the lowest such one that an atom dropped from that side relaxed into, which can lie within the sheet, or any lower one on the paths at over 0.5 Å from the middle on that side, if the way from there has the same top. A barrier is the path's top over that landing, so it leaves out the energy to get away again afterwards. The binding energy is the free atom's and the empty sheet's, less that of the deepest minimum that counts, which needn't lie on the path. A height is over the sheet's middle plane, as that lies about the atom. ", "empty_sheet": {"cell": "C66O2N2", "lattice_constant_A": 2.456, "faces_are_alike": true, "widest_straight_channel_radius_to_the_nuclei_A": 1.88, "buckling_A": 0.01, "cell_moment_muB": 0, "about": "It was relaxed from the lowest form that an earlier search, in our DFT code, had found from starts near the plain cut. One whose atoms have hopped to other sites could be lower.", "largest_move_as_the_opening_relaxed_A": 0.11}, "free_atom_moment_muB": {"r²SCAN+rVV10": 1.0, "HSE06+D3(BJ)": 1.0, "rev-vdW-DF2": 1.0, "RPBE+D3(0)": 1.0}, "outcome": "From above the atom relaxes as far as it does from below, so no barrier was found on the way in. What holds it back is the depth of its minimum. Another drop stopped further out, at a height of 2.0 Å and 3.2 eV higher in r²SCAN+rVV10, and the hop in from there wasn't climbed. In r²SCAN+rVV10 the opening holds the atom 2.3 eV more tightly than the perfect sheet's face does, so getting away costs more than passing.", "energies": {"barrier_from_above_eV": {"r²SCAN+rVV10": 0.0}, "binding_energy_eV": {"r²SCAN+rVV10": 3.19, "HSE06+D3(BJ)": 3.17, "rev-vdW-DF2": 3.22, "RPBE+D3(0)": 3.0}, "deepest_minimum_over_half_a_molecule_of_H₂_eV": {"r²SCAN+rVV10": -0.86, "HSE06+D3(BJ)": -0.91, "rev-vdW-DF2": -0.8, "RPBE+D3(0)": -0.71}, "deepest_minimum_over_an_adatom_on_the_perfect_sheet_eV": {"r²SCAN+rVV10": -2.34, "HSE06+D3(BJ)": -2.39, "rev-vdW-DF2": -2.28, "RPBE+D3(0)": -2.17}}, "agreement": {"binding_energy": "The 4 functionals span 0.22 eV (7% of r²SCAN+rVV10's value), and agree on the sign."}, "landing_from_above": {"height_A": 0.0, "nearest_neighbours_A": {"N": [1.02]}, "moment_in_the_guest's_paw_sphere_muB": 0.0, "guest_bader_charge_e": 0.57, "largest_move_of_a_sheet_atom_A": 0.06, "cell_moment_muB": 0}, "held_in_the_widest_channel": {"about": "In r²SCAN+rVV10 on the quicker settings, with the atom held at the height at which that is narrowest, and all else roughly relaxed on a spring. It needn't be a minimum or a saddle.", "over_the_free_atom_eV": -1.95}, "structures": {"about": "Cartesian positions in Å, from r²SCAN+rVV10, of the guest and then of 24 of the sheet's atoms about its way.", "cell": [[14.737, 0.0, 0.0], [-7.368, 12.762, 0.0], [0.0, 0.0, 14.0]], "empty": ["C -1.79 2.49 0.00", "O -0.58 1.84 0.00", "C -1.82 3.90 0.00", "C 1.82 -3.90 0.00", "O 0.58 -1.84 0.00", "C 1.79 -2.49 0.00", "N 1.84 0.40 0.00", "C 2.99 -0.27 0.00", "C 0.62 2.51 0.00", "C 1.85 1.75 0.00", "C 0.63 3.90 0.00", "C 2.98 -1.73 0.00", "C 4.24 -2.45 0.00", "C 4.28 0.38 0.00", "C 3.07 2.50 0.00", "C 4.30 1.79 0.00", "C -3.07 -2.50 0.00", "C -2.99 0.27 0.00", "N -1.84 -0.40 0.00", "C -2.98 1.73 0.00", "C -0.63 -3.90 0.00", "C 0.61 -4.62 0.00", "C -1.85 -1.75 0.00", "C -0.62 -2.51 0.00"], "landing_from_above": ["H 0.97 -0.07 0.00", "C -1.79 2.50 0.00", "O -0.57 1.84 0.00", "C -1.82 3.90 0.00", "C 1.82 -3.91 0.00", "O 0.58 -1.84 0.00", "C 1.80 -2.51 0.00", "N 1.86 0.43 0.00", "C 3.02 -0.31 0.00", "C 0.62 2.53 0.00", "C 1.82 1.81 0.00", "C 0.62 3.93 0.00", "C 2.99 -1.74 0.00", "C 4.25 -2.46 0.00", "C 4.27 0.36 0.00", "C 3.06 2.51 0.00", "C 4.29 1.79 0.00", "C -3.06 -2.50 0.00", "C -2.99 0.27 0.00", "N -1.83 -0.40 0.01", "C -2.98 1.73 0.00", "C -0.63 -3.91 0.00", "C 0.60 -4.63 0.00", "C -1.84 -1.75 0.00", "C -0.63 -2.51 0.00"]}, "run_times": ["r²SCAN+rVV10 relaxations of the perfect sheet's unit in VASP, at eight lattice constants (2 atoms): 292 s on 8 vCPUs (AMD EPYC).", "r²SCAN+rVV10 relaxation in VASP, with any trials of other spin states, 7 runs (70 to 71 atoms): 909 to 5,121 s each on 16 vCPUs (AMD EPYC, Intel Xeon).", "a search for resting places and paths, by the learned potential PET-MAD-S 1.6 (71 atoms): 136 s on 8 vCPUs (AMD EPYC).", "r²SCAN+rVV10 relaxation of one image across its path, in VASP (71 atoms): 4,086 s on 16 vCPUs (AMD EPYC).", "single points in VASP, with any trials of other spin states, by r²SCAN+rVV10, rev-vdW-DF2, RPBE+D3(0), 2 runs (70 to 71 atoms): 3,869 to 5,478 s each on 16 vCPUs (AMD EPYC).", "single points in VASP, with any trials of other spin states, by r²SCAN+rVV10, HSE06+D3(BJ), 2 runs (70 to 71 atoms): 2,353 to 7,847 s each on 32 vCPUs (AMD EPYC).", "single points in VASP, with any trials of other spin states, by r²SCAN+rVV10, rev-vdW-DF2, RPBE+D3(0), 2 runs (1 to 2 atoms): 145 to 283 s each on 8 vCPUs (AMD EPYC, Intel Xeon).", "single points in VASP, with any trials of other spin states, by r²SCAN+rVV10, HSE06+D3(BJ), 2 runs (1 to 2 atoms): 103 to 165 s each on 8 vCPUs (AMD EPYC, Intel Xeon).", "single points in VASP, with any trials of other spin states, by r²SCAN+rVV10 (1 atoms): 94 s on 8 vCPUs (AMD EPYC).", "r²SCAN+rVV10 relaxation in VASP, with any trials of other spin states (2 atoms): 126 s on 8 vCPUs (AMD EPYC)."]}